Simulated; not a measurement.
{"subject": "Diffusion of W in place of Al, with one Al vacancy, along the Σ5 (310)[001] symmetric tilt boundary of CuAl2 (θ phase)", "series": ["Vacancies, alone or with a guest, diffusing along the Σ5 (310)[001] symmetric tilt boundary of CuAl2 (θ phase), in which the moving element changes", "Diffusion of W in place of Al, with one Al vacancy, along grain boundaries of CuAl2 (θ phase), in which the boundary changes"], "method": "Plane-wave PAW r²SCAN, at a cutoff of 450 eV, with no spin–orbit coupling, zero-point energy, tunnelling or entropy. The periodic cell has 168 sites and one defect, 9.6 Å from its images. Its size is fixed, as are the atoms at its second boundary, 13.4 Å away. The perfect crystal's cell has 96 sites, and meshes that are about as dense. A learned potential proposed the defect's forms and the hops between them, some of several atoms at once, within about 4.5 Å of the boundary. An optimiser of ours then relaxed on r²SCAN's forces the forms that might be lowest, and the forms and saddles of the lowest routes, aiming at 0.03 eV/Å, on 4 k-points and with a Gaussian smearing of 0.25 eV. It passed by those of the host's hops that the potential, corrected by the case's DFT results, put about 0.3 eV or more under their route's top. Hops in which atoms pass from site to site in a ring round the cell, or that take an antisite about half its width from the rest of the defect, were left out. Each relaxed hop was traced from end to end, in steps that move no atom by more than about 1 Å, so a short one may have no points but its ends and its top. No frequencies were calculated. Each energy is a single point on 23 k-points, with a search for lower electronic states, extrapolated from a smearing of 0.15 eV. There the program solves a few k-points and interpolates to the rest, and the search's trials take a coarser mesh. The other methods are such single points on r²SCAN's deciding structures, on 23 k-points, scaled to their own volume of CuAl2: PBEsol (360 eV, lengths × 1.0011) and RPBE (360 eV, lengths × 1.0199). Lengths, charges and moments are r²SCAN's. A route is a chain of hops that carries W on without end, at least partly along the named direction, and its migration barrier is its highest point over that defect's lowest form. A guest and its vacancy or extra atom travel together, within about half the cell's width, so routes on which they part are left out. Of the host's atoms only Al was sent from site to site, so forms and routes with antisites weren't sought, though any that turned up count. They could raise or lower the barrier. Each migration barrier counts from the lowest state in its own cell, so where the boundary binds the mover it can have a higher one than the crystal and still carry more.", "known_errors": "In random cases without a gap, a second search, twice as hard and on another potential, changed the easiest direction's value by 0.03 eV on average (2% of the mean value), and by over 0.1 eV in 4 of 32, and the other direction's by 0.02 eV on average (1% of the mean value), and by over 0.1 eV in 3 of 32. In tests, mostly of metals' grain boundaries, a new search in a cell of about twice the area changed the easiest direction's value by 0.15 eV on average (8% of the mean value), and by over 0.1 eV in 7 of 12, and the other direction's by 0.13 eV on average (6% of the mean value), and by over 0.1 eV in 3 of 11. One ordered boundary or interface at 0 K isn't a real one, which is more disordered and has many routes. ", "lab_check": "Too few measurements could be compared to pass or fail our migration barriers in conducting compounds. The mean error of r²SCAN was 1.56 eV for 3 loosely measured activation energies of guests in films of TiN (205% of their size, with all of ours too high). Such measurements disagree widely, and a film may have open gaps between its grains.", "clean_boundary": {"method": "r²SCAN", "crystal": "θ phase", "sigma": 5, "disorientation_deg": 36.87, "energy_J_m2": 0.273, "excess_volume_A": 0.07, "work_of_separation_J_m2": 2.49, "roomiest_hole_radius_A": 1.96, "roomiest_hole_radius_in_the_bulk_A": 1.85, "repeat_in_coincidence_cells": 1, "found_by": "A search of 829 trials on interatomic potentials, ranked by the learned PET-MAD, varied the grains' slide, the boundary's number of atoms and its repeat, at the crystal's composition. r²SCAN relaxed the lowest candidates, and this is the lowest of those that ended soundly, or the simplest that ties with it."}, "doubts": ["Some of these results are doubtful; see the notes after them."], "in_the_perfect_crystal": [{"defect": "W in place of Al, with one Al vacancy", "searched": {"PET-MAD": {"starts": 122, "forms": 29, "paths": 75}, "r²SCAN": {"forms": 4, "paths": 2, "further_tops_looked_at": 8}}, "forms": [{"form": "A", "W": {"neighbours_A": {"Al": [2.78, 2.78, 2.79, 2.79, 2.87, 2.88, 3.2, 3.21], "Cu": [3.01, 3.02, 3.02, 3.03, 3.37, 3.37, 3.38, 3.38]}, "next_atom_beyond_those_A": 3.96, "Voronoi_volume_A3": 18.7, "from_the_nearest_Al_site_A": 1.04, "Bader_charge_e": -0.68, "moment_muB": 0.0}, "emptiest_Al_site_before_it_was_emptied": {"neighbours_A": {"Cu": [2.56, 2.56, 2.56, 2.56], "Al": [2.7, 2.85, 2.85, 3.07, 3.07, 3.07, 3.07, 3.19, 3.19, 3.19, 3.19]}, "next_atom_beyond_those_A": 4.24, "Voronoi_volume_A3": 15.6}, "nearest_atom_to_that_site_now_A": 1.66, "W_to_that_A": 1.66, "over_the_lowest_form_eV": {"r²SCAN": 0.0}}, {"form": "B", "W": {"neighbours_A": {"Al": [2.57, 2.82, 2.9, 2.9, 2.91, 2.91, 3.05, 3.05, 3.34, 3.34], "Cu": [2.67, 2.67, 2.71, 2.71]}, "next_atom_beyond_those_A": 4.06, "Voronoi_volume_A3": 16.2, "from_the_nearest_Al_site_A": 0.23, "Bader_charge_e": -0.83, "moment_muB": 0.0}, "emptiest_Al_site_before_it_was_emptied": {"neighbours_A": {"Cu": [2.56, 2.56, 2.56, 2.56], "Al": [2.7, 2.85, 2.85, 3.07, 3.07, 3.07, 3.07, 3.19, 3.19, 3.19, 3.19]}, "next_atom_beyond_those_A": 4.24, "Voronoi_volume_A3": 15.6}, "nearest_atom_to_that_site_now_A": 2.58, "W_to_that_A": 2.97, "over_the_lowest_form_eV": {"r²SCAN": 0.48}}], "main_hops": [{"hop": 1, "between_forms": ["B", "B"], "atoms_that_move_A": [["W", 3.11]], "W_at_the_top": {"neighbours_A": {"Cu": [2.48, 2.48]}, "next_atom_beyond_those_A": 2.74, "Voronoi_volume_A3": 17.0, "Bader_charge_e": -1.08, "moment_muB": 0.0}, "top_over_its_two_ends_eV": {"r²SCAN": [0.83, 0.83]}, "top_over_the_lowest_form_eV": {"r²SCAN": 1.31}}], "lowest_route_in_any_direction": {"hops_in_a_repeat": 9, "repeat_A": 4.87, "highest_hop": 1, "migration_barrier_eV": {"r²SCAN": 1.31, "PBEsol": 1.18, "RPBE": 1.06}}}], "at_the_boundary": [{"defect": "W in place of Al, with one Al vacancy", "searched": {"PET-MAD": {"starts": 696, "forms": 359, "paths": 557}, "r²SCAN": {"forms": 25, "paths": 12, "further_tops_looked_at": 20}}, "forms": [{"form": "A", "W": {"height_A": 0.0, "neighbours_A": {"Cu": [2.64, 2.69], "Al": [2.64, 2.64, 2.69, 2.77, 2.77, 2.81, 2.81, 2.86, 2.86, 2.89]}, "next_atom_beyond_those_A": 4.0, "Voronoi_volume_A3": 14.8, "from_the_nearest_Al_site_A": 0.13, "Bader_charge_e": -2.78, "moment_muB": 0.0}, "emptiest_Al_site_before_it_was_emptied": {"height_A": 0.0, "neighbours_A": {"Al": [2.66, 2.66, 2.85, 2.85, 2.99, 3.07, 3.07], "Cu": [2.83, 2.83, 2.83, 2.83]}, "next_atom_beyond_those_A": 3.35, "Voronoi_volume_A3": 17.2}, "nearest_atom_to_that_site_now_A": 1.99, "W_to_that_A": 3.2, "over_the_lowest_form_eV": {"r²SCAN": 0.0}}, {"form": "B", "W": {"height_A": 0.0, "neighbours_A": {"Cu": [2.62, 2.68], "Al": [2.64, 2.64, 2.7, 2.77, 2.77, 2.83, 2.83, 2.87, 2.88, 2.88]}, "next_atom_beyond_those_A": 4.0, "Voronoi_volume_A3": 14.8, "from_the_nearest_Al_site_A": 0.14, "Bader_charge_e": -2.71, "moment_muB": -0.0}, "emptiest_Al_site_before_it_was_emptied": {"height_A": 0.0, "neighbours_A": {"Al": [2.66, 2.66, 2.85, 2.85, 2.99, 3.07, 3.07], "Cu": [2.83, 2.83, 2.83, 2.83]}, "next_atom_beyond_those_A": 3.35, "Voronoi_volume_A3": 17.2}, "nearest_atom_to_that_site_now_A": 2.04, "W_to_that_A": 3.21, "over_the_lowest_form_eV": {"r²SCAN": 0.03}}, {"form": "C", "W": {"height_A": 0.0, "neighbours_A": {"Al": [2.62, 2.62, 2.73, 2.76, 2.81, 2.81, 2.82, 2.82, 2.87, 2.87], "Cu": [2.63, 2.65]}, "next_atom_beyond_those_A": 4.0, "Voronoi_volume_A3": 14.5, "from_the_nearest_Al_site_A": 0.07, "moment_muB": 0.0}, "emptiest_Al_site_before_it_was_emptied": {"height_A": 0.0, "neighbours_A": {"Cu": [2.38, 2.38, 2.38, 2.38]}, "next_atom_beyond_those_A": 2.66, "Voronoi_volume_A3": 13.7}, "nearest_atom_to_that_site_now_A": 2.02, "W_to_that_A": 3.14, "over_the_lowest_form_eV": {"r²SCAN": 0.08}}, {"form": "D", "W": {"height_A": 0.0, "neighbours_A": {"Cu": [2.55, 2.55], "Al": [2.59, 2.67, 2.69, 2.69, 2.82, 2.82, 2.94]}, "next_atom_beyond_those_A": 3.32, "Voronoi_volume_A3": 16.0, "from_the_nearest_Al_site_A": 1.16, "Bader_charge_e": -2.3, "moment_muB": -0.0}, "emptiest_Al_site_before_it_was_emptied": {"height_A": 0.0, "neighbours_A": {"Cu": [2.38, 2.38, 2.38, 2.38]}, "next_atom_beyond_those_A": 2.66, "Voronoi_volume_A3": 13.7}, "nearest_atom_to_that_site_now_A": 1.6, "W_to_that_A": 1.6, "host_atoms_well_off_their_sites": 1, "over_the_lowest_form_eV": {"r²SCAN": 0.64}}, {"form": "E", "W": {"height_A": 1.79, "neighbours_A": {"Al": [2.59, 2.67, 2.67, 2.68, 2.75, 2.81, 2.83, 2.97, 3.03, 3.21], "Cu": [2.74, 2.91, 3.15]}, "next_atom_beyond_those_A": 3.93, "Voronoi_volume_A3": 15.5, "from_the_nearest_Al_site_A": 2.34, "Bader_charge_e": -2.64, "moment_muB": 0.0}, "antisites": ["Cu on Al, 2.4 Å from the empty site", "Cu on Al, 2.5 Å from the empty site"], "atoms_between_sites": ["W"], "element_of_the_empty_site": "Cu", "emptiest_Al_site_before_it_was_emptied": {"height_A": 3.52, "neighbours_A": {"Cu": [2.52, 2.52, 2.54, 2.54], "Al": [2.71, 2.86, 2.86, 3.06, 3.06, 3.1, 3.1, 3.17, 3.18, 3.19]}, "next_atom_beyond_those_A": 3.53, "Voronoi_volume_A3": 15.6}, "nearest_atom_to_that_site_now_A": 0.35, "W_to_that_A": 2.48, "host_atoms_well_off_their_sites": 2, "over_the_lowest_form_eV": {"r²SCAN": 1.13}}, {"form": "F", "W": {"height_A": 0.0, "neighbours_A": {"Cu": [2.49, 2.5, 2.5, 2.5], "Al": [2.64, 2.64, 2.79, 2.81, 2.82, 2.82, 2.83, 2.83]}, "next_atom_beyond_those_A": 4.09, "Voronoi_volume_A3": 13.4, "from_the_nearest_Al_site_A": 0.28, "moment_muB": 0.0}, "emptiest_Al_site_before_it_was_emptied": {"height_A": 0.0, "neighbours_A": {"Cu": [2.54, 2.54], "Al": [2.64, 2.64, 2.88, 2.88, 2.88, 2.88, 2.95, 2.95, 3.07, 3.07, 3.07]}, "next_atom_beyond_those_A": 3.99, "Voronoi_volume_A3": 15.5}, "nearest_atom_to_that_site_now_A": 2.31, "W_to_that_A": 3.35, "over_the_lowest_form_eV": {"r²SCAN": 1.35}}, {"form": "G", "W": {"height_A": 1.31, "neighbours_A": {"Al": [2.52, 2.54, 2.61, 2.65, 2.67, 2.71, 2.82, 2.83], "Cu": [2.69, 2.86, 3.08, 3.11]}, "next_atom_beyond_those_A": 3.3, "Voronoi_volume_A3": 14.6, "from_the_nearest_Al_site_A": 1.49, "moment_muB": 0.0}, "antisites": ["Cu on Al, 4.3 Å from the empty site"], "atoms_between_sites": ["Al", "Al", "Al", "W"], "element_of_the_empty_site": "Al", "emptiest_Al_site_before_it_was_emptied": {"height_A": 4.22, "neighbours_A": {"Cu": [2.55, 2.55, 2.56, 2.56], "Al": [2.7, 2.86, 2.86, 3.05, 3.05, 3.06, 3.06, 3.13, 3.13, 3.2, 3.23]}, "next_atom_beyond_those_A": 4.2, "Voronoi_volume_A3": 15.4}, "nearest_atom_to_that_site_now_A": 2.58, "W_to_that_A": 4.6, "host_atoms_well_off_their_sites": 2, "over_the_lowest_form_eV": {"r²SCAN": 2.04}}], "main_hops": [{"hop": 1, "between_forms": ["one that isn't listed", "F"], "atoms_that_move_A": [["W", 2.84], ["Al", 2.49]], "W_at_the_top": {"height_A": 0.0, "neighbours_A": {"Cu": [2.5, 2.5, 2.55, 2.56], "Al": [2.6, 2.63, 2.81, 2.81, 2.82, 2.98, 3.03, 3.03]}, "next_atom_beyond_those_A": 4.03, "Voronoi_volume_A3": 14.5, "moment_muB": 0.0}, "top_over_the_lowest_form_eV": {"r²SCAN": 2.16}}, {"hop": 2, "between_forms": ["F", "D"], "atoms_that_move_A": [["Al", 3.09], ["W", 1.8], ["Al", 1.06]], "W_at_the_top": {"height_A": 0.0, "neighbours_A": {"Cu": [2.5, 2.5, 2.55, 2.55], "Al": [2.58, 2.62, 2.82, 2.82, 2.82, 2.98, 3.03, 3.03]}, "next_atom_beyond_those_A": 4.07, "Voronoi_volume_A3": 14.4, "moment_muB": 0.0}, "top_over_its_two_ends_eV": {"r²SCAN": [0.83, 1.54]}, "top_over_the_lowest_form_eV": {"r²SCAN": 2.18}}, {"hop": 3, "between_forms": ["E", "G"], "atoms_that_move_A": [["Cu", 2.65], ["Al", 2.35], ["W", 2.28], ["Cu", 1.08], ["Al", 0.95], ["Al", 0.92], ["Al", 0.84]], "W_at_the_top": {"height_A": 1.59, "neighbours_A": {"Al": [2.52, 2.54, 2.55, 2.69, 2.78, 2.99, 3.02, 3.14], "Cu": [2.55, 2.65]}, "next_atom_beyond_those_A": 3.2, "Voronoi_volume_A3": 15.3, "moment_muB": 0.0}, "top_over_its_two_ends_eV": {"r²SCAN": [1.87, 0.96]}, "top_over_the_lowest_form_eV": {"r²SCAN": 3.0}}], "lowest_route_along_[001]": {"hops_in_a_repeat": 6, "repeat_A": {"[001]": 4.8, "[1-30]": 0.0}, "highest_hop": 2, "migration_barrier_eV": {"r²SCAN": 2.18, "PBEsol": 2.04, "RPBE": 1.83}}, "lowest_route_along_[1-30]": {"hops_in_a_repeat": 18, "repeat_A": {"[001]": 2.4, "[1-30]": 9.49}, "highest_hop": 3, "migration_barrier_eV": {"r²SCAN": 3.0, "PBEsol": 2.89, "RPBE": 2.54}}}], "result": {"in the perfect crystal": {"migration_barrier_eV": {"r²SCAN": 1.31, "PBEsol": 1.18, "RPBE": 1.06}}, "along [001]": {"migration_barrier_eV": {"r²SCAN": 2.18, "PBEsol": 2.04, "RPBE": 1.83}}, "along [1-30]": {"migration_barrier_eV": {"r²SCAN": 3.0, "PBEsol": 2.89, "RPBE": 2.54}}, "segregation_energy_eV_negative_if_bound": {"r²SCAN": -1.24, "PBEsol": -1.21, "RPBE": -1.22}, "easiest_top_over_the_lowest_state_in_the_perfect_crystal_eV": {"r²SCAN": 0.94, "PBEsol": 0.83, "RPBE": 0.61}, "easiest_direction_less_the_perfect_crystal_eV": {"r²SCAN": 0.87, "PBEsol": 0.86, "RPBE": 0.77}, "agreement": "The methods agree on the sign. In r²SCAN, PBEsol and RPBE the migration barrier is higher along the boundary. They span 0.10 eV, or 11% of the largest.", "with_the_segregation_energy_counted": {"about": "That difference plus the segregation energy is the change in the activation energy of the flux that this defect carries, while it's dilute and in equilibrium with the perfect crystal. A strongly bound one soon fills its sites, and then gains less. Another defect may carry more.", "easiest_direction_less_the_perfect_crystal_eV": {"r²SCAN": -0.37, "PBEsol": -0.35, "RPBE": -0.45}, "agreement": "The methods agree on the sign. In r²SCAN, PBEsol and RPBE that flux has a lower activation energy along the boundary. They span 0.10 eV, or 22% of the largest."}, "log10_rates": {"about": "The common logarithm of (kT/h) exp(−E/kT), per second, with that migration barrier as E. The prefactor is assumed, and entropies and correlation are left out, so it may be off by a few powers of ten. It's for a defect that is already there.", "at_100_C": {"easiest direction": {"r²SCAN": -16.6, "PBEsol": -14.7, "RPBE": -11.8, "spread": 4.8}, "perfect crystal": {"r²SCAN": -4.8, "PBEsol": -3.0, "RPBE": -1.4, "spread": 3.4}}, "at_400_C": {"easiest direction": {"r²SCAN": -3.2, "PBEsol": -2.1, "RPBE": -0.6, "spread": 2.6}, "perfect crystal": {"r²SCAN": 3.3, "PBEsol": 4.3, "RPBE": 5.2, "spread": 1.9}}}}, "structures": {"of": "W in place of Al, with one Al vacancy, at the boundary, relaxed in r²SCAN", "cell_A": [[9.5995, 0.0, 0.0], [-2.3999, 9.4891, 0.0], [0.0, 0.0, 26.7024]], "boundary_at_z_A": 13.35, "symbols": "Cu Cu Cu Cu Cu Cu Cu Cu Cu Cu Cu Cu Al Al Al Al Al Al Al Al Al Al Al Al Al Al Al Al Cu Cu Cu Cu Cu Cu Cu Cu Cu Cu Cu Cu Cu Cu Cu Cu Cu Cu Cu Cu Cu Cu Cu Cu Cu Cu Cu Cu Cu Cu Cu Cu Cu Cu Cu Cu Cu Cu Cu Cu Cu Cu Cu Cu Al Al Al Al Al Al Al Al Al Al Al Al Al Al Al Al Al Al Al Al Al Al Al Al Al Al Al Al Al Al Al Al Al Al Al Al Al Al Al Al Al Al Al Al Al Al Al Al Al Al Al Al Al Al Al Al Al Al Al Al Al Al Al Al Al Al Al Al Al Al Al Al Al Al Al Al Al Al Al Al Al Al Al Al Al Al Al Al Al Al Al Al Al Al W", "lowest_form_A": [[1.2, 1.06, 0.0], [3.6, 1.06, 0.0], [5.97, 4.74, 1.99], [3.63, 4.74, 1.99], [3.63, 4.74, 24.72], [5.97, 4.74, 24.72], [6.0, 1.06, 0.0], [8.4, 1.06, 0.0], [10.77, 4.74, 1.99], [8.43, 4.74, 1.99], [8.43, 4.74, 24.72], [10.77, 4.74, 24.72], [4.8, 6.38, 0.0], [4.8, 3.39, 0.0], [2.4, 5.23, 0.0], [2.4, 8.3, 0.0], [4.8, 8.8, 1.51], [2.4, 2.55, 1.64], [2.4, 2.55, 25.06], [4.8, 8.8, 25.19], [9.6, 6.38, 0.0], [9.6, 3.39, 0.0], [7.2, 5.23, 0.0], [7.2, 8.3, 0.0], [9.6, 8.8, 1.51], [7.2, 2.55, 1.64], [7.2, 2.55, 25.06], [9.6, 8.8, 25.19], [6.0, 8.56, 3.79], [3.6, 8.56, 3.79], [1.19, 2.83, 5.74], [3.6, 2.83, 5.73], [3.58, 6.65, 7.64], [5.98, 6.65, 7.65], [3.58, 0.9, 9.52], [1.21, 0.89, 9.6], [3.55, 4.74, 11.3], [1.18, 4.69, 11.33], [6.02, 8.36, 13.35], [3.61, 8.21, 13.35], [1.18, 4.69, 15.37], [3.54, 4.74, 15.4], [1.21, 0.89, 17.1], [3.58, 0.9, 17.19], [5.98, 6.65, 19.06], [3.58, 6.66, 19.07], [3.59, 2.83, 20.97], [1.19, 2.83, 20.96], [3.6, 8.56, 22.91], [6.0, 8.56, 22.91], [10.79, 8.56, 3.8], [8.4, 8.56, 3.8], [6.0, 2.84, 5.74], [8.39, 2.83, 5.74], [8.38, 6.64, 7.66], [10.78, 6.64, 7.64], [8.39, 0.9, 9.59], [6.0, 0.92, 9.51], [8.33, 4.63, 11.48], [5.95, 4.68, 11.47], [10.82, 8.24, 13.35], [8.42, 8.38, 13.35], [5.95, 4.68, 15.23], [8.32, 4.63, 15.22], [6.0, 0.92, 17.19], [8.38, 0.9, 17.12], [10.78, 6.64, 19.06], [8.37, 6.65, 19.05], [8.39, 2.83, 20.96], [6.0, 2.84, 20.97], [8.4, 8.56, 22.9], [10.79, 8.56, 22.91], [4.8, 0.73, 2.25], [2.4, 6.95, 2.28], [4.8, 3.12, 3.52], [4.8, 6.3, 3.62], [2.4, 1.31, 4.08], [2.4, 4.5, 4.22], [2.39, 6.94, 5.39], [4.8, 0.6, 5.46], [4.79, 5.08, 6.02], [4.8, 8.28, 6.05], [2.39, 1.19, 7.29], [2.39, 4.4, 7.35], [2.38, 8.88, 7.88], [4.79, 2.55, 7.97], [4.78, 4.98, 9.16], [4.77, 8.18, 9.29], [2.4, 3.16, 9.72], [2.36, 6.39, 9.88], [4.78, 2.45, 11.08], [2.4, 8.8, 11.13], [4.82, 6.86, 11.7], [2.51, 0.71, 11.92], [2.39, 5.88, 13.35], [4.29, 3.73, 13.35], [2.51, 0.71, 14.78], [4.82, 6.86, 15.0], [2.4, 8.8, 15.57], [4.77, 2.45, 15.62], [2.36, 6.39, 16.83], [2.4, 3.16, 16.98], [4.77, 8.18, 17.42], [4.78, 4.98, 17.54], [4.79, 2.54, 18.73], [2.38, 8.87, 18.82], [2.39, 4.4, 19.35], [2.38, 1.19, 19.41], [4.79, 8.28, 20.65], [4.78, 5.08, 20.69], [4.8, 0.6, 21.24], [2.39, 6.94, 21.31], [2.4, 4.5, 22.48], [2.39, 1.3, 22.62], [4.8, 6.3, 23.08], [4.8, 3.12, 23.18], [2.4, 6.95, 24.43], [4.8, 0.73, 24.46], [9.6, 0.73, 2.25], [7.2, 6.95, 2.28], [9.6, 3.12, 3.52], [9.6, 6.3, 3.63], [7.2, 1.3, 4.08], [7.2, 4.5, 4.22], [7.19, 6.93, 5.4], [9.59, 0.59, 5.48], [9.58, 5.08, 6.02], [9.58, 8.27, 6.06], [7.21, 1.18, 7.28], [7.18, 4.4, 7.38], [7.2, 8.88, 7.91], [9.6, 2.52, 7.98], [9.55, 4.96, 9.16], [9.6, 8.15, 9.32], [7.16, 3.18, 9.76], [7.17, 6.3, 9.9], [9.59, 2.49, 11.05], [7.22, 8.71, 11.11], [9.56, 6.82, 11.74], [7.18, 0.6, 11.86], [6.98, 3.11, 13.35], [7.16, 6.03, 13.35], [9.78, 3.85, 13.35], [9.61, 1.08, 13.35], [7.18, 0.6, 14.85], [9.55, 6.82, 14.97], [7.23, 8.71, 15.59], [9.58, 2.49, 15.66], [7.17, 6.3, 16.81], [7.15, 3.18, 16.94], [9.6, 8.15, 17.39], [9.55, 4.97, 17.54], [9.6, 2.52, 18.72], [7.19, 8.88, 18.79], [7.18, 4.4, 19.32], [7.2, 1.18, 19.42], [9.59, 8.27, 20.64], [9.58, 5.08, 20.68], [9.59, 0.59, 21.22], [7.18, 6.93, 21.31], [7.2, 4.5, 22.48], [7.2, 1.3, 22.62], [9.6, 6.3, 23.07], [9.6, 3.12, 23.18], [7.2, 6.95, 24.42], [9.6, 0.73, 24.45], [4.9, 1.11, 13.35]], "top_of_the_easiest_route_A": [[1.2, 1.06, 0.0], [3.6, 1.06, 0.0], [5.97, 4.74, 1.99], [3.63, 4.74, 1.99], [3.63, 4.74, 24.72], [5.97, 4.74, 24.72], [6.0, 1.06, 0.0], [8.4, 1.06, 0.0], [10.77, 4.74, 1.99], [8.43, 4.74, 1.99], [8.43, 4.74, 24.72], [10.77, 4.74, 24.72], [4.8, 6.38, 0.0], [4.8, 3.39, 0.0], [2.4, 5.23, 0.0], [2.4, 8.3, 0.0], [4.8, 8.8, 1.51], [2.4, 2.55, 1.64], [2.4, 2.55, 25.06], [4.8, 8.8, 25.19], [9.6, 6.38, 0.0], [9.6, 3.39, 0.0], [7.2, 5.23, 0.0], [7.2, 8.3, 0.0], [9.6, 8.8, 1.51], [7.2, 2.55, 1.64], [7.2, 2.55, 25.06], [9.6, 8.8, 25.19], [5.99, 8.56, 3.78], [3.6, 8.56, 3.78], [1.2, 2.83, 5.73], [3.59, 2.83, 5.74], [3.58, 6.69, 7.59], [5.98, 6.67, 7.57], [3.58, 0.95, 9.62], [1.19, 0.9, 9.54], [3.52, 4.78, 11.25], [1.18, 4.68, 11.42], [6.04, 8.35, 13.35], [3.56, 8.53, 13.35], [1.17, 4.68, 15.29], [3.52, 4.78, 15.45], [1.19, 0.9, 17.16], [3.57, 0.95, 17.08], [5.98, 6.67, 19.14], [3.58, 6.69, 19.11], [3.58, 2.83, 20.96], [1.19, 2.83, 20.97], [3.6, 8.56, 22.92], [5.99, 8.56, 22.93], [10.79, 8.56, 3.79], [8.4, 8.56, 3.78], [5.99, 2.83, 5.73], [8.39, 2.82, 5.72], [8.39, 6.66, 7.58], [10.78, 6.66, 7.6], [8.39, 0.88, 9.51], [5.98, 0.93, 9.57], [8.36, 4.73, 11.31], [6.02, 4.79, 11.2], [10.81, 8.37, 13.35], [8.4, 8.32, 13.35], [6.02, 4.78, 15.52], [8.36, 4.73, 15.39], [5.98, 0.93, 17.13], [8.38, 0.88, 17.2], [10.78, 6.66, 19.1], [8.38, 6.66, 19.12], [8.39, 2.82, 20.98], [5.99, 2.83, 20.98], [8.4, 8.56, 22.92], [10.79, 8.57, 22.92], [4.8, 0.73, 2.24], [2.4, 6.95, 2.27], [4.79, 3.11, 3.51], [4.8, 6.31, 3.61], [2.4, 1.31, 4.07], [2.4, 4.49, 4.21], [2.39, 6.94, 5.37], [4.79, 0.59, 5.47], [4.79, 5.08, 5.99], [4.79, 8.3, 6.03], [2.4, 1.2, 7.31], [2.38, 4.42, 7.33], [2.38, 8.91, 7.91], [4.79, 2.54, 7.98], [4.76, 5.01, 9.05], [4.78, 8.14, 9.3], [2.34, 3.19, 9.7], [2.34, 6.39, 9.82], [4.74, 2.61, 11.08], [2.36, 8.77, 11.14], [4.77, 6.87, 11.81], [2.38, 0.64, 11.88], [2.5, 3.12, 13.37], [2.43, 5.98, 13.35], [2.37, 0.64, 14.83], [4.77, 6.87, 14.9], [2.35, 8.77, 15.57], [4.74, 2.61, 15.63], [2.33, 6.39, 16.89], [2.33, 3.19, 17.01], [4.78, 8.14, 17.41], [4.76, 5.01, 17.66], [4.78, 2.54, 18.73], [2.37, 8.91, 18.8], [2.37, 4.42, 19.37], [2.39, 1.2, 19.39], [4.79, 8.3, 20.68], [4.78, 5.08, 20.72], [4.79, 0.59, 21.24], [2.38, 6.94, 21.34], [2.4, 4.5, 22.49], [2.4, 1.31, 22.63], [4.8, 6.31, 23.1], [4.79, 3.12, 23.19], [2.4, 6.95, 24.43], [4.8, 0.73, 24.46], [9.6, 0.73, 2.24], [7.2, 6.94, 2.27], [9.6, 3.12, 3.51], [9.6, 6.3, 3.62], [7.2, 1.3, 4.07], [7.2, 4.49, 4.21], [7.2, 6.94, 5.35], [9.6, 0.6, 5.44], [9.59, 5.07, 5.99], [9.59, 8.3, 6.05], [7.18, 1.2, 7.29], [7.2, 4.42, 7.31], [7.2, 8.88, 7.86], [9.59, 2.53, 7.95], [9.59, 4.99, 9.11], [9.59, 8.17, 9.28], [7.21, 3.17, 9.67], [7.21, 6.37, 9.76], [9.57, 2.48, 11.05], [7.26, 8.7, 11.09], [9.61, 6.88, 11.7], [7.29, 0.41, 11.68], [5.93, 1.91, 13.36], [7.17, 5.89, 13.35], [9.4, 3.92, 13.35], [9.55, 1.11, 13.35], [7.28, 0.4, 15.02], [9.61, 6.88, 15.01], [7.26, 8.7, 15.62], [9.56, 2.48, 15.65], [7.21, 6.37, 16.95], [7.2, 3.17, 17.03], [9.59, 8.17, 17.43], [9.58, 4.99, 17.6], [9.58, 2.53, 18.75], [7.19, 8.88, 18.85], [7.2, 4.42, 19.4], [7.17, 1.19, 19.42], [9.59, 8.3, 20.66], [9.59, 5.07, 20.72], [9.59, 0.6, 21.26], [7.19, 6.94, 21.35], [7.2, 4.49, 22.49], [7.19, 1.3, 22.63], [9.6, 6.3, 23.09], [9.6, 3.12, 23.19], [7.2, 6.94, 24.44], [9.6, 0.73, 24.46], [4.86, 4.27, 13.35]]}, "notes_on_the_results": {"doubts": ["For W in place of Al, with one Al vacancy, at the boundary: its route along [1-30] passes a form with an atom on another element's site, and such routes weren't sought systematically.", "For W in place of Al, with one Al vacancy, at the boundary: its highest hop along [1-30] moves 7 atoms at once, by 11.1 Å in all, in a cell only 9.6 Å wide, so its barrier may depend on that width."]}, "run_times": ["search for forms and paths on the learned potential PET-MAD, 2 runs (167 atoms): 86 to 6,806 s each on 16 vCPUs (AMD EPYC 9755, Intel Xeon 6975P-C).", "r²SCAN relaxations of forms, paths and saddles in the DFT code, 18 runs (167 atoms): 20 to 291 s each on one H100.", "force constants on the learned potential PET-MAD, from which DFT's optimiser starts, 14 runs (167 atoms): 65 to 249 s each on 8 vCPUs (AMD EPYC 9755).", "search for forms and paths on the learned potential PET-MAD, 16 runs (95 to 167 atoms): 2 to 2,559 s each on 8 vCPUs (AMD EPYC, AMD EPYC 9755, Intel Xeon).", "r²SCAN single point, with a search for lower electronic states, in the DFT code, 14 runs (95 to 168 atoms): 19 to 45 s each on one H100.", "PBEsol stresses of the perfect crystal, for its lattice, in the DFT code (6 atoms): 51 s on 16 vCPUs (AMD EPYC).", "PBEsol single point, with a search for lower electronic states, in the DFT code, 8 runs (95 to 168 atoms): 16 to 23 s each on one H100.", "RPBE stresses of the perfect crystal, for its lattice, in the DFT code (6 atoms): 49 s on 16 vCPUs (AMD EPYC).", "RPBE single point, with a search for lower electronic states, in the DFT code, 8 runs (95 to 168 atoms): 15 to 42 s each on one H100.", "r²SCAN relaxations of forms, paths and saddles in the DFT code, 12 runs (95 atoms): 161 to 2,680 s each on 8 vCPUs (AMD EPYC, AMD EPYC 9755, Intel Xeon).", "r²SCAN single point, with a search for lower electronic states, in the DFT code (96 atoms): 247 s on 8 vCPUs (AMD EPYC).", "PBEsol single point, with a search for lower electronic states, in the DFT code (96 atoms): 120 s on 8 vCPUs (AMD EPYC).", "RPBE single point, with a search for lower electronic states, in the DFT code (96 atoms): 129 s on 8 vCPUs (AMD EPYC)."]}